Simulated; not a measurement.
{"stack_from_the_bottom_up": "Rh(111) | 7 atomic planes of Ta-terminated rock-salt TaN(111) | Rh(111)", "subject": "The electrical resistance and the adhesion of a thin crystalline layer between two conductors, as at the floor of a via in a chip's wiring.", "series": ["Conductors on both sides of 7 atomic planes of Ta-terminated rock-salt TaN(111) (what changes is the conductor, and with it the match of the lattices)", "Rh(111) | 7 atomic planes of Ta-terminated rock-salt TaN(111) | another conductor (what changes is that conductor, and with it the match of the lattices)", "Films of Ta-terminated rock-salt TaN(111) between two crystals of Rh(111) (what changes is the film's thickness)", "Liners between two crystals of Rh(111) (what changes is the liner, which is one sheet, a film of about 1 nm, or a few such films)"], "method": {"structure": "Plane-wave PAW r²SCAN in our DFT code, at 0 K, with a smooth cutoff centred on 510 eV and no spin–orbit coupling. The slab has 61 atoms and 25 Å², with vacuum beyond it and a dipole correction. Its crystals share one plane lattice, at which each bulk was relaxed along the normal. Each lead's outer planes keep that bulk's spacing, and the upper ones move as one block. The rest was relaxed with 28 k-points in the plane and 0.2 eV of Gaussian smearing, without spin.", "search": "The learned potentials PET-MAD-XS and PET-MAD proposed forms, in 495 relaxations and short anneals. Those varied each crystal's translation and twin, and the number of each lead's atoms at its face (by whole formula units), which come from or go to its bulk. 2 of 2 independent searches ended within 0.01 J/m² of PET-MAD's lowest. r²SCAN relaxed 4 forms, and the lowest that kept both leads' crystals whole is given, whose start PET-MAD had put 0.03 J/m² over its own. The faces, their terminations and orientation, and the repeat were chosen, and not searched. The interfaces were kept sharp, so mixing and reaction weren't tried. A separate search, which let N move, follows the structure.", "resistance": "Landauer transmission at zero bias between two semi-infinite perfect crystals, from plane-wave PAW DFT in our DFT code, in r²SCAN, PBEsol and LAK (the meta-GGA of Lebeda, Aschebrock and Kümmel), all on one structure. The junction's potential comes from a slab of 101 atoms, with about 15 Å or more of each crystal, k-points that span 38 Å or more, a Gaussian smearing of 0.1 eV and no search for lower electronic states. Each crystal's potential comes from a bulk run of its own. The plane waves fade out smoothly around 510 eV in r²SCAN, 480 eV in PBEsol and 570 eV in LAK. The conductance per area, G, is averaged over the electrons' energies at 300 K, with the atoms at rest, and is summed over 202 inequivalent k-points in r²SCAN, on a fixed mesh of 20×20. With G₁ and G₂ the perfect crystals' ballistic conductances, the specific resistance is 1/G − (1/G₁ + 1/G₂)/2, a formula that takes the arriving electrons' directions to be randomised. 1 fΩ m² is 10⁻¹⁵ Ω m².", "adhesion": "The work of adhesion parts two materials. A bare lead is left with a perfect, pure face, for which any atoms come from or go to its bulk, and a film stays on its other side. The stack has the same layers from both ends, so only its upper side was parted. Each half keeps the stack's plane lattice, and was shaken and relaxed by r²SCAN, with no search for reconstructions. The energies are single points with 66 k-points and 0.15 eV of smearing, extrapolated to none, each with a search for lower electronic states, which tries other magnetic orders in r²SCAN only. PBEsol and RPBE use r²SCAN's structures, scaled evenly to their own mean volume of the two leads."}, "checks_and_errors": {"resistance": "This method missed its lab check. On sharp joins of 27 pairs of elemental metals, the main method differed from the resistances measured in cold, mostly sputtered multilayers by a factor of 1.8 on average, with 16 too high, and several off by over threefold. A magnet counted by a quarter of the sum of its two spins' resistances. Without the 4 pairs that mix most in those samples the mean factor was 1.6. Where two pairs' measurements differ by over 75%, it ordered them rightly 83% of the time. Through a layer of h-BN it was many orders of magnitude under the one measurement, whose transferred sheet may not have been in clean contact. We found no usable measurement for a conducting liner, a residue or a compound's join. As a second code, SIESTA with TBtrans repeated 88 of our smaller junctions in PBEsol, on the same structures and by the same formula. Of those, 53 had a liner or residue, and 81 were drawn at random. It gave no result on 2 more. It hadn't finished 2 more. Our DFT code's whole resistance differed from SIESTA's by a median 1.9%, and by at most 17%.", "adhesion": "Works of adhesion missed our lab check, on 12 similar pairs, nearly all with Cu. Clean cells at 0 K differed from the measurements, most of which were made hot, by 99% of their size on average (10 too high).", "our_tests_of_these_stacks": "In 12 stacks, longer leads with refined k-points moved the resistance by under 4%, but by 9% through graphene. In eight, denser k-points moved the work by under 1%. Relaxing 4 Å more of each lead moved the work by up to 3%, and the resistance by up to 4% in six joins and by 5, 9 and 21% through three crystalline films. In 11 such stacks drawn at random, a search of twice the effort from another seed found a form over 0.01 J/m² lower once, by 0.08 J/m². The match matters more: Mo(001) | TiN(001) | Mo(001) had about three times the resistance and twice the adhesion with Mo[100] along TiN[110], atom for atom, as with their cube axes aligned, at 8:9 cells.", "limits": "The film has no vacancies or grain boundaries, and its atoms are at rest, so it lacks a real film's own resistivity, and its resistance needn't rise with its thickness. A real liner is often amorphous, off its formula or oxidised. A small repeat has no widely spaced misfit dislocations, and fixes the crystals' orientation and strain. The given work keeps TaN's Ta face ideal, both in the stack and bare, though the bare face is only a local minimum. "}, "layers_in_r²SCAN": {"lower Rh": {"crystal": "fcc", "surface_cells": 4, "principal_strains_in_the_plane_percent": [0.1, 0.1], "strain_along_the_normal_percent": 0.0}, "TaN": {"crystal": "rock salt", "surface_cells": 3, "principal_strains_in_the_plane_percent": [-0.1, -0.1], "height_from_its_lowest_atom_to_its_highest_A": 7.71, "mean_and_largest_distance_of_an_atom_from_its_crystal's_site_A": [0.13, 0.23], "least_angle_between_its_closest_rows_of_metal_atoms_and_those_of_the_crystal_below_deg": 30}, "upper Rh": {"crystal": "fcc", "surface_cells": 4, "principal_strains_in_the_plane_percent": [0.1, 0.1], "strain_along_the_normal_percent": 0.0, "least_angle_between_its_closest_rows_of_metal_atoms_and_those_of_the_crystal_below_deg": 30, "orientation": "the lower lead's"}, "atoms_added_to_the_lower_and_the_upper_lead's_perfect_face": [0, 0]}, "resistance": {"by_method": {"r²SCAN": {"specific_resistance_fOhm_m2": 1.26, "conductance_per_fOhm_m2": 0.5852, "perfect_crystal's_ballistic_conductance_per_fOhm_m2": 2.21, "percent_of_channels_reflected": 73.5, "change_in_the_resistance_on_every_other_k_point_percent": -1.2}, "PBEsol": {"specific_resistance_fOhm_m2": 1.17, "conductance_per_fOhm_m2": 0.6147, "perfect_crystal's_ballistic_conductance_per_fOhm_m2": 2.21, "percent_of_channels_reflected": 72.2, "change_in_the_resistance_on_every_other_k_point_percent": -1.0}, "LAK": {"specific_resistance_fOhm_m2": 1.32, "conductance_per_fOhm_m2": 0.5659, "perfect_crystal's_ballistic_conductance_per_fOhm_m2": 2.23, "percent_of_channels_reflected": 74.6, "change_in_the_resistance_on_every_other_k_point_percent": -1.8}}, "range_across_methods_as_percent_of_their_mean": 11.5, "what_it_adds_to_a_via_of_10_by_10_nm_in_r²SCAN_ohm": 12.6}, "adhesion": {"TaN | upper Rh": {"work_of_adhesion_J_m2": {"r²SCAN": 5.95, "PBEsol": 6.15, "RPBE": 5.12}, "work_functions_of_the_parted_faces_in_r²SCAN_eV": {"lower half": 4.95, "upper half": 5.14}}}, "the_last_work_in_two_codes_by_r²SCAN_on_the_relaxation's_k_points_J_m2": {"VASP": 6.0, "our DFT code": 5.98}, "with_copper_for_comparison": {"Cu(111) | 7 atomic planes of Ta-terminated rock-salt TaN(111) | Cu(111)": {"specific_resistance_fOhm_m2": {"r²SCAN": 2.15, "PBEsol": 2.08, "LAK": 2.22}, "least_work_of_adhesion_J_m2": {"r²SCAN": 4.02, "PBEsol": 4.27, "RPBE": 3.26}, "notes": ["These values are for the TaN's ideal Ta face. The lowest form that we found with N moved out from beneath such a face (2 N at the lower face and 2 N at the upper face, where each plane has 9 sites) is 0.63 J/m² lower in r²SCAN (8% of the two interfaces' summed works). Its resistance in fΩ m² is 3.26 in r²SCAN, 3.02 in PBEsol and 3.39 in LAK. Parting that form where it has such N takes 3.08 and 3.06 J/m² in r²SCAN, counted to bare TaN that keeps the moved N, and not to the ideal bare face, which mostly lies higher. That form also has the other twin and another number of atoms at a conductor's face."]}}, "bonds_and_charges_in_r²SCAN": {"lower Rh | TaN": {"spacing_of_the_two_first_layers_A": 2.16, "their_ranges_of_heights_A": [0.11, 0.03], "pairs_of_the_two_materials": {"Rh-N": {"shortest_A": 3.53}, "Rh-Ta": {"shortest_A": 2.41, "within_3.44_A": {"per_nm2": 47.9, "mean_A": 2.87}}}, "atoms_at_the_interface": {"lower Rh": {"Rh": {"atoms": 4, "mean_bader_charge_e": -0.41, "mean_hirshfeld_moment_muB": -0.01}}, "TaN": {"Ta": {"atoms": 3, "mean_bader_charge_e": 1.49, "mean_hirshfeld_moment_muB": 0.01}}}}, "TaN | upper Rh": {"spacing_of_the_two_first_layers_A": 2.16, "their_ranges_of_heights_A": [0.03, 0.1], "pairs_of_the_two_materials": {"N-Rh": {"shortest_A": 3.53}, "Ta-Rh": {"shortest_A": 2.41, "within_3.44_A": {"per_nm2": 47.9, "mean_A": 2.87}}}, "atoms_at_the_interface": {"TaN": {"Ta": {"atoms": 3, "mean_bader_charge_e": 1.5, "mean_hirshfeld_moment_muB": 0.01}}, "upper Rh": {"Rh": {"atoms": 4, "mean_bader_charge_e": -0.41, "mean_hirshfeld_moment_muB": -0.01}}}}, "the leads' deeper relaxed planes": {"lower Rh": {"Rh": {"atoms": 8, "mean_bader_charge_e": -0.01, "mean_hirshfeld_moment_muB": -0.08}}, "upper Rh": {"Rh": {"atoms": 8, "mean_bader_charge_e": -0.01, "mean_hirshfeld_moment_muB": -0.08}}}, "net_bader_charge_e_per_nm2": {"lower Rh": -6.9, "TaN": 13.7, "upper Rh": -6.9}}, "notes": ["These values are for the TaN's ideal Ta face. The lowest form that we found with N moved out from beneath such a face (1 N at the upper face, where each plane has 3 sites) is 0.56 J/m² higher in r²SCAN (9% of that interface's work). So small a repeat can't show whether a smaller share would gain.", "r²SCAN found moments of up to 0.4 μB in the stack, 0.4 μB in the lower half and 0.4 μB in the upper half, counting the slab's far faces. The other methods' single points lost them, so those moments may be an artefact of r²SCAN."], "structure": {"about": "The relaxed slab. Its first 8 atoms and its next 8 are perfect crystal, which the lower and the upper lead continue.", "cell_A": [[5.3783, 0.0, 0.0], [-2.6892, 4.6578, 0.0], [0.0, 0.0, 43.0]], "atoms_A": [["Rh", 0.0, 3.105, 8.694], ["Rh", 1.345, 0.776, 8.694], ["Rh", 2.689, 3.105, 8.694], ["Rh", 4.034, 0.776, 8.694], ["Rh", -1.345, 3.881, 6.5], ["Rh", 0.0, 1.553, 6.5], ["Rh", 1.345, 3.881, 6.5], ["Rh", 2.689, 1.553, 6.5], ["Rh", -0.331, 2.385, 33.954], ["Rh", 1.014, 0.056, 33.954], ["Rh", 2.358, 2.385, 33.954], ["Rh", 3.703, 0.056, 33.954], ["Rh", 1.014, 1.608, 36.148], ["Rh", -0.331, 3.937, 36.148], ["Rh", 3.703, 1.608, 36.148], ["Rh", 2.358, 3.937, 36.148], ["Rh", 3.99, 0.716, 15.307], ["Rh", 2.783, 3.103, 15.309], ["Rh", 1.311, 0.864, 15.286], ["Rh", 0.002, 3.112, 15.392], ["Rh", 2.692, 1.555, 13.066], ["Rh", 1.363, 3.852, 13.052], ["Rh", -0.038, 1.559, 13.05], ["Rh", -1.326, 3.917, 13.048], ["Rh", 1.342, 2.323, 10.858], ["Rh", 2.698, 0.002, 10.857], ["Rh", -1.348, 2.337, 10.856], ["Rh", 0.001, 0.001, 10.856], ["Ta", 1.74, 3.162, 17.486], ["Ta", -0.882, 4.617, 17.472], ["Ta", -0.882, 1.622, 17.503], ["N", 0.026, 0.061, 18.802], ["N", 2.632, 1.571, 18.587], ["N", 0.059, 3.112, 18.925], ["Ta", 3.544, 3.037, 19.972], ["Ta", 3.541, 0.176, 20.03], ["Ta", 1.068, 1.582, 20.152], ["N", -0.845, 4.48, 21.337], ["N", -0.839, 1.582, 21.324], ["N", 1.856, 3.341, 21.312], ["Ta", 0.159, 2.988, 22.62], ["Ta", 0.157, 0.127, 22.677], ["Ta", 2.632, 1.581, 22.497], ["N", 3.642, 0.052, 23.724], ["N", 1.069, 1.592, 24.062], ["N", -1.704, 3.102, 23.847], ["Ta", 1.893, 3.204, 25.177], ["Ta", 1.96, 0.002, 25.163], ["Ta", -0.796, 1.542, 25.146], ["Rh", 3.699, 0.051, 27.257], ["Rh", 2.39, 2.299, 27.361], ["Rh", 0.918, 0.059, 27.34], ["Rh", -0.289, 2.447, 27.341], ["Rh", 2.338, 3.904, 29.6], ["Rh", 3.739, 1.603, 29.598], ["Rh", -0.351, 3.968, 29.596], ["Rh", 1.009, 1.607, 29.582], ["Rh", -1.677, 3.161, 31.792], ["Rh", -0.328, 0.825, 31.792], ["Rh", 1.004, 3.16, 31.791], ["Rh", 2.36, 0.838, 31.79]]}, "forms_with_N_moved_into_an_interface": {"method": "A separate search moved N from the plane just beneath either Ta face into the interface, and left vacancies. An N counts as moved if it ends beyond the outer Ta plane's mean height. In 225 relaxations, the learned potentials PET-MAD-XS and PET-MAD varied how many moved, their places and the crystals' translation. r²SCAN relaxed their lowest form for 2 counts of moved N. The share between the two faces is the potentials' choice, and an energy covers both. N wasn't taken from deeper planes or dissolved in a neighbour, so a lower form may well exist, and no barrier was calculated. The single points, transmissions and partings are made as for the given form, and the last two only where this one is lower.", "r²SCAN_energy_over_the_lowest_ideal_form_on_the_relaxations'_k_points_J_m2": {"0 N at the lower face and 1 at the upper": 0.56, "1 N at the lower face and 1 at the upper": 0.97}, "the_lowest": {"form": "At TaN | upper Rh, 1 N, for a plane's 3, lies 1.0 Å beyond the mean height of the TaN's outer Ta plane, and 2.1 Å from the nearest atom (Rh) of the other material.", "single_point_energy_over_the_given_form_J_m2": {"r²SCAN": 0.56, "PBEsol": 0.63, "RPBE": 0.52}, "notes": ["r²SCAN gives this form or the given one moments, in separate searches, so part of their difference may be one of magnetic state."]}}, "run_times": ["r²SCAN relaxation of a bulk crystal, in our DFT code, 2 runs (1 to 2 atoms): 6 s each on 8 vCPUs (AMD EPYC).", "r²SCAN relaxation of the bulk crystals on their common plane lattice, in our DFT code (2 atoms): 23 s on 16 vCPUs (AMD EPYC).", "search for the stack's forms with the learned potentials PET-MAD-XS and PET-MAD, 2 runs (61 atoms): 325 to 415 s each on 16 vCPUs (Intel Xeon).", "r²SCAN relaxation of the stack, in our DFT code, 4 runs (61 atoms): 27 to 29 s each on one H200.", "r²SCAN single point, in our DFT code, 2 runs (41 to 61 atoms): 71 to 122 s each on one H200.", "r²SCAN relaxation of one of the parted halves, in our DFT code (41 atoms): 13 s on one H200.", "PBEsol relaxation of a bulk crystal, in our DFT code (1 atoms): 5 s on 8 vCPUs (AMD EPYC).", "PBEsol single point, in our DFT code, 2 runs (41 to 61 atoms): 16 to 20 s each on one H200.", "RPBE relaxation of a bulk crystal, in our DFT code (1 atoms): 5 s on 8 vCPUs (AMD EPYC).", "RPBE single point, in our DFT code, 2 runs (41 to 61 atoms): 20 to 34 s each on one H200.", "r²SCAN relaxation of one of the parted halves, in our DFT code (20 atoms): 28 s on 16 vCPUs (AMD EPYC).", "r²SCAN single point, in our DFT code, 2 runs (20 to 61 atoms): 396 to 4,485 s each on 16 vCPUs (AMD EPYC, Intel Xeon).", "PBEsol single point, in our DFT code, 2 runs (20 to 61 atoms): 74 to 468 s each on 16 vCPUs (AMD EPYC, Intel Xeon).", "RPBE single point, in our DFT code, 2 runs (20 to 61 atoms): 132 to 1,668 s each on 16 vCPUs (AMD EPYC, Intel Xeon).", "r²SCAN transmission in our DFT code (101 atoms): 50 s on one H200.", "PBEsol transmission in our DFT code (101 atoms): 43 s on one H200.", "LAK transmission in our DFT code (101 atoms): 49 s on one H200.", "search for forms with N moved into an interface with the learned potentials PET-MAD-XS and PET-MAD (61 atoms): 206 s on 16 vCPUs (Intel Xeon).", "r²SCAN relaxation of the stack, in our DFT code, 2 runs (61 atoms): 27 to 32 s each on one H100."]}